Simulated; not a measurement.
{"material": "amorphous SiO₂/largely crystalline HfO₂ with an oxide layer of 50% Dy and 50% Nd", "family": "dipole layers between amorphous silica and largely crystalline hafnia", "design": {"dopant": "Dy", "codopant": "Nd", "share": 50}, "added_cations_1e14_per_cm2": {"Dy": 3.63, "Nd": 3.63}, "method": "Learned potentials made this structure. NEP89 quenched the two films, and PET-MAD relaxed them, and then, with every mass set to 25 u, melted the middle of the stack at 5000 K, held it at 3200 K for 4.5 ps, cooled it to 1400 K in 9 ps and then to 100 K, and relaxed it. r²SCAN in our DFT code at 500 eV (PAW, Γ point, dipole correction) then relaxed it for up to 12 steps, towards 0.12 eV/Å. Atoms tagged 0 stayed where the potentials put them, and those tagged 2 moved as one body. The undoped stacks' and crystalline oxides' values were calculated beforehand in our DFT code, with the same PAW files. A threshold shift is the vacuum step of a blank, which is the same stack with a layer of HfO₂, less this stack's. The learned potential is poor for open 4f shells, so it melted Y in place of Dy, and only the DFT relaxation tells the two apart. There Dy is trivalent, with its 4f electrons held in the core, so their levels are left out of the gap. The learned potential is poor for open 4f shells, so it melted La in place of Nd, and only the DFT relaxation tells the two apart. There Nd is trivalent, with its 4f electrons held in the core, so their levels are left out of the gap.", "check_against_measurements": "This method missed its check: for six elements, differences between mean shifts were 0.32 V off, where 0.25 was allowed and predicting no change gives 0.44. That supports a large change's direction, and not its size. The other quantities are unchecked. Measured with Dy alone, in other stacks: about −0.25 V from a 1 nm cap, of which an unknown share reached the interface (Van Elshocht et al., Journal of Vacuum Science and Technology B 27, 209, 2009). No measured shift was compared for Nd.", "limits": "There is no silicon channel, gate metal or fixed charge, and the layer was put at the interface by hand. The potentials have no explicit long-range electrostatics. PET-MAD's energies favour large dipoles more than r²SCAN's do, so it probably exaggerates differences between layers. The slab's free faces can set its gap. The melt's height is fixed by an assumed volume for each oxide, which the added thickness mostly repeats.", "note": "This is one small glass. Its step scatters from glass to glass by 0.6 to 1.2 V, depending on the layer, so only the mean of many is a prediction. A state's shares are as our DFT code divides it among the atoms, and another division would give other shares.", "caution": "Some of these results are doubtful; see the notes after them.", "zero_of_the_shifts": "The blank only adds HfO₂ to HfO₂, which should shift nothing, yet its vacuum step lies 0.26 ± 0.05 V from that of the stack with no layer, for an unknown cause. So the zero of these shifts is unsure by about that much, and those from the blank were mostly more negative than the measured ones.", "threshold_shift_of_all_cells_V": {"mean": -0.592, "standard_error": 0.069, "cells": 128, "mean_from_the_stack_with_no_layer": -0.327}, "r2SCAN": {"vacuum_step_hafnia_less_silica_eV": 0.539, "slab_gap_eV": 3.481, "highest_filled_state_shares": {"O": 0.96, "Si": 0.0, "Hf": 0.04, "Nd": 0.0, "Dy": 0.0}, "lowest_empty_state_shares": {"O": 0.7, "Si": 0.21, "Hf": 0.02, "Nd": 0.03, "Dy": 0.04}, "threshold_shift_V": -2.219, "largest_force_left_eV_per_angstrom": 0.086, "dopants": {"Dy": {"effective_coordination_number": 4.93, "oxygen_bond_angstrom": 2.232, "share_of_its_oxygens_on_Si": 0.4, "share_of_its_oxygens_on_Hf": 0.75}, "Nd": {"effective_coordination_number": 5.14, "oxygen_bond_angstrom": 2.391, "share_of_its_oxygens_on_Si": 0.19, "share_of_its_oxygens_on_Hf": 0.86}}, "Si_O_Si_bridges": 43, "oxygens_on_one_Si": 10, "O_O_bonds": 0}, "structure_from_the_learned_potentials": {"cell_angstrom": [10.5, 10.5, 30.0], "elements": "O O Si O O Si O Si Si O O O Si O O O O O O O O O O Si O O O O O Si Si O Si Si O O O O Si O O O O Si Si O Si Si Si O O Si Si O Si O O O Si O O O Si O Si O O Si O O O Si O O Hf O O O Hf O Hf O O O O O O Hf O O Hf O O O O O Hf O Hf O Hf O Hf O Hf Hf O Hf Hf Hf O Hf O O Hf O O Hf O Hf O Hf O O O O O O O O Hf Hf O Hf O O O O Hf O Hf O O O Nd Dy Nd Nd O Nd O O Dy O O O O O Dy O O Dy O O", "tags": "10111001000001111011110001100110010111100010001010000010110100100001101012122121121112211211112112221122221222212121212211221221111211122221121211111111111111111111", "positions_angstrom": [[6.444, 6.813, 11.195], [4.267, 9.809, 9.081], [2.332, 9.77, 12.408], [5.89, 9.739, 18.344], [1.152, 0.214, 12.894], [1.011, 0.326, 7.034], [6.202, 9.382, 7.161], [8.587, 7.8, 13.279], [4.406, 6.244, 7.502], [1.91, 1.123, 5.932], [3.037, 5.492, 7.893], [6.726, 3.792, 5.473], [10.164, 8.204, 6.921], [0.84, 6.442, 10.631], [9.003, 8.596, 14.597], [2.425, 8.515, 13.449], [9.609, 2.475, 14.459], [7.624, 4.59, 7.891], [2.281, 9.325, 10.821], [3.771, 0.147, 12.488], [5.299, 10.312, 15.43], [2.672, 1.287, 10.09], [8.337, 10.475, 8.151], [10.288, 6.881, 9.462], [7.386, 8.302, 9.2], [1.886, 3.81, 9.658], [8.092, 8.655, 11.965], [5.408, 3.419, 7.755], [9.9, 5.67, 8.457], [0.044, 5.613, 11.834], [6.134, 6.253, 12.698], [10.489, 1.35, 7.739], [3.357, 1.663, 6.459], [1.834, 2.531, 10.65], [8.288, 2.269, 6.819], [0.255, 2.238, 11.062], [9.55, 4.474, 11.13], [5.352, 2.279, 12.181], [7.654, 7.737, 10.664], [9.252, 4.658, 5.969], [2.946, 2.609, 7.74], [0.332, 9.541, 6.308], [2.685, 2.709, 12.068], [2.288, 4.052, 8.068], [7.985, 3.82, 6.501], [8.599, 2.178, 9.455], [9.246, 2.887, 10.824], [4.647, 9.438, 7.54], [2.786, 10.256, 9.591], [0.233, 6.815, 6.286], [1.908, 10.267, 8.258], [6.268, 4.406, 8.744], [8.918, 1.454, 8.057], [4.84, 5.424, 6.137], [3.931, 1.75, 12.728], [10.433, 8.205, 8.535], [1.06, 4.867, 12.819], [6.33, 3.815, 10.223], [7.622, 9.087, 7.814], [8.978, 6.893, 10.402], [4.16, 0.255, 6.687], [5.475, 5.844, 8.711], [2.824, 8.182, 18.125], [4.175, 7.852, 7.293], [10.364, 5.351, 6.924], [8.543, 8.26, 6.762], [1.026, 4.237, 7.067], [6.518, 3.314, 11.748], [6.405, 4.628, 12.701], [4.233, 2.712, 5.543], [7.992, 2.621, 11.862], [5.255, 3.833, 6.158], [5.957, 2.255, 18.789], [6.713, 0.727, 24.467], [5.574, 0.777, 17.073], [6.716, 4.227, 24.477], [1.462, 0.725, 24.467], [4.167, 7.262, 18.224], [2.757, 9.468, 24.098], [10.45, 9.537, 18.136], [10.455, 2.6, 19.696], [9.483, 2.475, 22.708], [0.142, 4.241, 20.921], [1.647, 6.997, 18.29], [7.737, 0.425, 16.657], [9.154, 7.727, 24.519], [6.761, 5.974, 22.515], [1.542, 5.314, 16.96], [5.504, 3.956, 20.888], [6.758, 9.477, 22.51], [7.078, 3.703, 17.728], [10.462, 0.793, 20.733], [5.432, 7.892, 20.882], [1.852, 1.892, 19.225], [6.762, 2.484, 22.513], [0.763, 0.583, 15.793], [1.115, 5.847, 20.203], [1.51, 5.971, 22.515], [2.76, 2.471, 24.101], [6.714, 7.728, 24.468], [6.435, 9.51, 20.284], [0.635, 4.557, 18.545], [8.009, 9.474, 24.093], [4.23, 9.47, 22.708], [0.096, 0.725, 22.993], [8.01, 2.473, 24.097], [5.803, 2.718, 16.373], [8.01, 5.974, 24.1], [2.758, 5.969, 24.102], [0.095, 7.724, 22.994], [3.903, 7.721, 24.525], [3.775, 3.089, 16.038], [3.908, 4.22, 24.527], [4.552, 4.693, 15.05], [5.344, 7.722, 22.997], [3.533, 1.346, 17.189], [4.232, 5.972, 22.714], [9.367, 1.472, 16.225], [1.461, 7.721, 24.47], [0.098, 4.224, 22.998], [8.745, 3.318, 16.706], [1.631, 0.396, 17.821], [9.154, 0.722, 24.518], [9.481, 9.475, 22.702], [8.065, 8.535, 19.409], [3.902, 0.716, 24.52], [1.512, 2.481, 22.514], [7.977, 0.416, 20.35], [2.548, 9.478, 19.057], [8.392, 3.188, 19.412], [5.068, 5.887, 16.7], [5.349, 4.224, 23.001], [7.349, 6.788, 13.668], [7.034, 2.168, 20.5], [7.026, 5.201, 16.211], [4.234, 2.474, 22.714], [1.508, 9.472, 22.511], [9.157, 4.222, 24.521], [5.343, 0.722, 22.995], [6.033, 5.293, 18.426], [9.805, 9.439, 20.011], [1.465, 4.224, 24.476], [5.755, 7.615, 16.028], [9.482, 5.974, 22.711], [0.776, 8.386, 15.323], [4.881, 5.98, 20.132], [7.589, 8.612, 17.057], [3.68, 2.639, 20.227], [2.771, 6.659, 15.604], [8.834, 4.769, 14.916], [9.773, 6.684, 12.887], [3.484, 4.523, 17.45], [2.967, 5.498, 13.839], [2.911, 5.09, 20.26], [0.156, 7.7, 20.735], [3.541, 2.045, 14.253], [5.395, 0.791, 20.873], [1.856, 3.823, 15.45], [4.241, 8.616, 14.893], [4.711, 6.768, 13.2], [10.339, 1.644, 17.931], [1.122, 2.086, 13.977], [0.003, 6.152, 15.895], [2.644, 9.036, 16.662]]}, "structure_after_r2SCAN": {"cell_angstrom": [10.5, 10.5, 30.0], "elements": "O O Si O O Si O Si Si O O O Si O O O O O O O O O O Si O O O O O Si Si O Si Si O O O O Si O O O O Si Si O Si Si Si O O Si Si O Si O O O Si O O O Si O Si O O Si O O O Si O O Hf O O O Hf O Hf O O O O O O Hf O O Hf O O O O O Hf O Hf O Hf O Hf O Hf Hf O Hf Hf Hf O Hf O O Hf O O Hf O Hf O Hf O O O O O O O O Hf Hf O Hf O O O O Hf O Hf O O O Nd Dy Nd Nd O Nd O O Dy O O O O O Dy O O Dy O O", "tags": "10111001000001111011110001100110010111100010001010000010110100100001101012122121121112211211112112221122221222212121212211221221111211122221121211111111111111111111", "positions_angstrom": [[6.459, 6.802, 11.173], [4.267, 9.809, 9.081], [2.287, 9.791, 12.384], [5.978, 9.732, 18.174], [1.167, 0.354, 12.701], [1.011, 0.326, 7.034], [6.202, 9.382, 7.161], [8.648, 7.737, 13.278], [4.406, 6.244, 7.502], [1.91, 1.123, 5.932], [3.037, 5.492, 7.893], [6.726, 3.792, 5.473], [10.164, 8.204, 6.921], [0.854, 6.432, 10.601], [9.062, 8.508, 14.611], [2.305, 8.59, 13.474], [9.683, 2.561, 14.358], [7.624, 4.59, 7.891], [2.273, 9.288, 10.8], [3.777, 0.1, 12.454], [5.429, 10.294, 15.284], [2.669, 1.278, 10.063], [8.337, 10.475, 8.151], [10.288, 6.881, 9.462], [7.386, 8.302, 9.2], [1.921, 3.815, 9.653], [8.127, 8.623, 11.988], [5.408, 3.419, 7.755], [9.9, 5.67, 8.457], [0.08, 5.574, 11.803], [6.146, 6.235, 12.678], [10.489, 1.35, 7.739], [3.357, 1.663, 6.459], [1.857, 2.528, 10.648], [8.288, 2.269, 6.819], [0.27, 2.272, 11.009], [9.535, 4.487, 11.095], [5.401, 2.187, 12.104], [7.664, 7.74, 10.672], [9.252, 4.658, 5.969], [2.946, 2.609, 7.74], [0.332, 9.541, 6.308], [2.766, 2.712, 12.017], [2.288, 4.052, 8.068], [7.985, 3.82, 6.501], [8.599, 2.178, 9.455], [9.256, 2.894, 10.82], [4.647, 9.438, 7.54], [2.78, 10.242, 9.6], [0.233, 6.815, 6.286], [1.908, 10.267, 8.258], [6.268, 4.406, 8.744], [8.918, 1.454, 8.057], [4.84, 5.424, 6.137], [3.976, 1.702, 12.681], [10.433, 8.205, 8.535], [1.1, 4.775, 12.731], [6.34, 3.78, 10.194], [7.622, 9.087, 7.814], [8.982, 6.9, 10.386], [4.16, 0.255, 6.687], [5.475, 5.844, 8.711], [2.959, 8.191, 18.025], [4.175, 7.852, 7.293], [10.364, 5.351, 6.924], [8.543, 8.26, 6.762], [1.026, 4.237, 7.067], [6.52, 3.284, 11.724], [6.317, 4.602, 12.639], [4.233, 2.712, 5.543], [8.007, 2.632, 11.855], [5.255, 3.833, 6.158], [6.065, 2.207, 18.636], [6.863, 0.639, 24.299], [5.683, 0.783, 16.919], [6.866, 4.139, 24.309], [1.611, 0.637, 24.3], [4.287, 7.26, 18.135], [2.907, 9.38, 23.93], [10.577, 9.393, 17.826], [10.57, 2.506, 19.595], [9.633, 2.387, 22.54], [0.266, 4.161, 20.772], [1.777, 7.001, 18.136], [7.832, 0.453, 16.501], [9.304, 7.639, 24.352], [6.911, 5.886, 22.347], [1.642, 5.292, 16.866], [5.625, 3.861, 20.724], [6.908, 9.389, 22.342], [7.189, 3.69, 17.638], [10.62, 0.66, 20.525], [5.582, 7.812, 20.715], [1.977, 1.952, 19.036], [6.912, 2.396, 22.345], [0.891, 0.667, 15.656], [1.228, 5.758, 20.068], [1.659, 5.883, 22.347], [2.91, 2.383, 23.933], [6.863, 7.64, 24.301], [6.557, 9.43, 20.106], [0.708, 4.542, 18.409], [8.159, 9.386, 23.926], [4.379, 9.382, 22.54], [0.245, 0.637, 22.826], [8.16, 2.385, 23.93], [5.896, 2.754, 16.248], [8.16, 5.886, 23.932], [2.908, 5.881, 23.935], [0.245, 7.636, 22.826], [4.053, 7.633, 24.357], [3.888, 3.115, 15.945], [4.058, 4.132, 24.359], [4.624, 4.741, 14.942], [5.494, 7.634, 22.83], [3.64, 1.339, 17.043], [4.382, 5.884, 22.547], [9.47, 1.49, 16.11], [1.611, 7.633, 24.302], [0.248, 4.136, 22.83], [8.873, 3.321, 16.634], [1.775, 0.435, 17.674], [9.304, 0.634, 24.351], [9.631, 9.387, 22.534], [8.173, 8.485, 19.151], [4.052, 0.628, 24.353], [1.662, 2.393, 22.346], [8.101, 0.335, 20.18], [2.626, 9.496, 18.938], [8.503, 3.122, 19.298], [5.213, 5.888, 16.602], [5.499, 4.136, 22.834], [7.418, 6.689, 13.615], [7.145, 2.082, 20.34], [7.138, 5.209, 16.125], [4.384, 2.386, 22.546], [1.658, 9.384, 22.343], [9.307, 4.134, 24.353], [5.493, 0.634, 22.827], [6.147, 5.266, 18.327], [9.936, 9.338, 19.753], [1.615, 4.136, 24.308], [5.802, 7.618, 15.883], [9.632, 5.886, 22.543], [0.815, 8.302, 15.518], [4.968, 5.888, 20.021], [7.626, 8.665, 16.861], [3.795, 2.538, 20.198], [2.719, 6.689, 15.479], [8.945, 4.772, 14.871], [9.827, 6.627, 12.864], [3.59, 4.563, 17.326], [2.988, 5.508, 13.772], [3.009, 4.947, 20.11], [0.26, 7.634, 20.54], [3.625, 2.029, 14.199], [5.503, 0.712, 20.702], [1.971, 3.854, 15.331], [4.26, 8.646, 14.776], [4.735, 6.815, 13.148], [10.406, 1.53, 17.843], [1.197, 2.149, 13.904], [0.037, 6.107, 15.849], [2.807, 9.04, 16.557]]}, "notes_on_the_results": {"known_limit": "Where our DFT code holds a lanthanide's 4f shell in the core, it uses pslibrary's PAW files with an added f projector. That projector was set by agreement with VASP, so a repeat in VASP isn't wholly independent. "}, "run_times": ["melt and quench of 2 cells with the learned potential PET-MAD, 64 runs (164 atoms): 3,372 to 6,911 s each on 4 vCPUs (AMD EPYC).", "r²SCAN relaxation in our DFT code, 128 runs (164 atoms): 130 to 1,704 s each on 16 vCPUs (AMD EPYC, Intel Xeon).", "HSE06 single point in our DFT code, 4 runs (164 atoms): 450 to 790 s each on 16 vCPUs (AMD EPYC)."]}